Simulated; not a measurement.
{"formula": "SrMg3Rh", "space_group": "Pm-3m", "property": "orbital make-up of the electronic states", "method": {"name": "r²SCAN, with Löwdin's projections of the states", "program": "our DFT code", "known_error": "In our tests on 61 crystals, our DFT code and VASP agreed within 0.05 eV on a centre and 1 point on a share nine times in ten, but another choice of orbitals often changes a share by 10 to 60% of itself, and typically moves a centre by 0.1 eV, or by 0.3 for an early metal's d and 0.7 for a metal's p."}, "notes": ["Our DFT code projects the states on free atoms' orbitals, made orthogonal by Löwdin's method, and our own script averages over energy, so counts and shares are approximate.", "A shell's centre is the mean energy of the middle 80% of its filled states, over all its element's atoms, and its marks are the means around their 10% and 90% points. Its count includes its share of the bonds, so a formally empty shell has one too.", "Energies are from the Fermi level, and states are counted down to −12 eV. A shell may have gaps between its marks, so its centre is a mean and needn't be a level. Weight in a distant band can pull a mark far out, and the centre too.", "Densities of states are of both spins, and are converged to about 5%, except beside narrow peaks and in dips. Those at the Fermi level are averaged over about 0.1 eV, so beside a steep edge they take in its tail.", "The empty d shell of Sr is projected on for the shares, and not for the counts.", "The d shell of Sr is wide enough to take in part of the neighbours' states, so its weight at the Fermi level can be too high."], "caution": "Some of these results are doubtful; see the notes after them.", "values": {"filled_shells": {"Rh 4d": {"electrons_per_atom": 9.1, "centre_eV": -2.34, "lower_mark_eV": -2.9, "upper_mark_eV": -1.8}}, "states_at_the_fermi_level_per_eV_per_atom": 0.54, "mean_states_per_eV_per_atom_in_ranges_from_the_fermi_level": {"−1.5 to 0 eV": 0.35, "−0.3 to 0 eV": 0.43, "0 to 0.3 eV": 0.52, "0 to 1.5 eV": 0.5}, "shares_at_the_fermi_level_percent": {"Sr 4d": 37, "Rh 4d": 9, "the rest": 54}, "states_at_the_fermi_level_per_eV_per_atom_of_its_element": {"Sr 4d": 1.0, "Rh 4d": 0.25}}, "structure": {"cell": {"a": 5.049}, "sites": [["Sr", "1a", 0, 0, 0], ["Mg", "3c", 0, 0.5, 0.5], ["Rh", "1b", 0.5, 0.5, 0.5]], "relaxed_in": "r²SCAN", "starting_structure": "a calculated one from the Alexandria database"}, "ground_state": {"method": "r²SCAN", "program": "our DFT code", "energy_above_hull_meV_per_atom": 33, "magnetic_order": "none"}, "notes_on_the_results": {"notes": ["Within 1.5 eV of the Fermi level the density of states, per eV and atom and averaged over about 0.1 eV, is highest (0.88) at +0.60 eV. It stays above half of that from −0.13 to +0.88 eV. Within 1.5 eV of the Fermi level it is lowest (0.29) at +1.25 eV.", "The rest of the states lies in shells that aren't named, such as most elements' outer s, or in no orbital, as between the atoms. At the Fermi level it is so large that the named shells are a poor description. Most metals' empty p shells aren't projected on, so their neighbours' counts and shares take in part of that weight."]}, "run_times": {"this_property": ["Our DFT code, r²SCAN single point with density of states, 2 runs (5 atoms, 7×7×7 k-mesh, 13×13×13 k-mesh for the density of states): 13 s each on 4 vCPUs (AMD EPYC).", "Of these, the runs added for the analysis of the shells (methods run: r²SCAN) used 52 vCPU-seconds.", "Of these, the runs added for the analysis of the Fermi level (methods run: r²SCAN) used 52 vCPU-seconds.", "A calculation may also rest on runs that weren't added for it."]}}